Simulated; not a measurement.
{"formula": "ZrSnSi2O7", "space_group": "C2", "property": "Mössbauer parameters", "of": {"nucleus": "119Sn"}, "method": {"name": "r²SCAN", "program": "dft", "known_error": "In our tests its isomer shifts missed 27 measured ones by 0.12 mm/s on average, and its splittings were typically a quarter off, and too large for tin(II)."}, "notes": ["The parameters are for atoms at rest. Velocities are for the γ ray of 23.87 keV. The splitting has the sign of eQVzz, for the excited level's tabulated quadrupole moment Q of −132 mb (Stone, IAEA, INDC(NDS)-0833, 2021).", "The isomer shift is against CaSnO₃ or SnO₂, from the density at the nucleus by a straight line that is fitted to the measured shifts of 27 sites. How well it ranks similar crystals hasn't been tested.", "Spin–orbit coupling is left out, which can move the gradients at and beside Sn. In our tests it moved some heavy elements' by next to nothing, and Bi's in Bi₂Se₃ by over half.", "The remaining notes are on the crystal's structure and ground state.", "The gap in r²SCAN is typically 20 to 30% too narrow, by our tests."], "structure": {"cell": {"a": 7.02, "b": 8.729, "c": 4.664, "beta": 100.35}, "sites": [["Zr", "2a", 0, 0, 0], ["Sn", "2a", 0, 0.3923, 0], ["Si", "4c", 0.2116, 0.6828, 0.4285], ["O", "2b", 0, 0.6304, 0.5], ["O", "4c", 0.1375, 0.1949, 0.2633], ["O", "4c", 0.1836, 0.8407, 0.2375], ["O", "4c", 0.2082, 0.0462, 0.7556]], "relaxed_in": "r²SCAN", "starting_structure": "a calculated one from the Open Quantum Materials Database"}, "values": {"sites": {"Sn": {"isomer_shift_mm_per_s": 4.23, "quadrupole_splitting_mm_per_s": -1.3, "Vzz_1e21_V_per_m2": 14.8, "asymmetry": 0.62, "Vzz_axis": "at 82° to its shortest bond (to O)"}}}, "ground_state": {"method": "r²SCAN", "program": "dft", "energy_above_hull_meV_per_atom": 100, "magnetic_order": "none"}, "notes_on_the_results": {"notes": ["By Löwdin's projections, Sn's valence shell holds 1.85 s and 1.11 p electrons, of which the p orbital along the axis of Vzz holds 0.31 electrons, and the two across it 0.40 each on average. These counts move charge from anions to cations, so they compare only between sites with like neighbours, and to about 0.03 electron. In our tests an imbalance of under 0.2 electron followed the gradient poorly. In a few test crystals an s electron was worth about +3.6 mm/s of shift, and a p electron −0.4."]}, "run_times": {"this_property": ["r²SCAN single point with electric field gradients (11 atoms, 288 k-points): 21 s on 4 vCPUs (AMD EPYC).", "r²SCAN single point (11 atoms, 288 k-points): 27 s on 4 vCPUs (AMD EPYC).", "Together these used 3.2 vCPU-minutes."]}}